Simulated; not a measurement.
{"formula": "Y2Au3Si", "space_group": "Pmm2", "property": "electric field gradients and quadrupole couplings", "method": {"name": "r²SCAN", "program": "dft", "known_error": "These runs use's own PAW data, which differ from the ground state's."}, "notes": ["The gradients are for atoms at rest. Vzz is the tensor's principal value of largest size. A coupling is the size of eQVzz/h, for the isotope's tabulated quadrupole moment Q (Stone, IAEA, INDC(NDS)-0833, 2021). A site's number counts its element's sites in the structure's order.", "Spin–orbit coupling is left out, which can move the gradients at and beside Au. In our tests it moved some heavy elements' by next to nothing, and Bi's in Bi₂Se₃ by over half."], "caution": "Some of these results are doubtful; see the notes after them.", "values": {"sites": {"Y1": {"Vzz_1e21_V_per_m2": -1.69, "asymmetry": 0.42}, "Y2": {"Vzz_1e21_V_per_m2": 2.04, "asymmetry": 0.19}, "Au1": {"Vzz_1e21_V_per_m2": 44.1, "asymmetry": 0.55, "Vzz_axis": "along a", "isotope": "197Au", "quadrupole_coupling_size_MHz": 583, "highest_NQR_line_MHz": 306}, "Au2": {"Vzz_1e21_V_per_m2": 41.0, "asymmetry": 0.08, "Vzz_axis": "along a", "isotope": "197Au", "quadrupole_coupling_size_MHz": 542, "highest_NQR_line_MHz": 271}, "Au3": {"Vzz_1e21_V_per_m2": 39.8, "asymmetry": 0.37, "Vzz_axis": "along a", "isotope": "197Au", "quadrupole_coupling_size_MHz": 526, "highest_NQR_line_MHz": 269}, "Si": {"Vzz_1e21_V_per_m2": 3.23, "asymmetry": 0.3}}}, "structure": {"cell": {"a": 3.575, "b": 4.391, "c": 7.994}, "sites": [["Y", "1a", 0, 0, 0], ["Y", "1b", 0, 0.5, 0.4966], ["Au", "1c", 0.5, 0, 0.34], ["Au", "1c", 0.5, 0, 0.6824], ["Au", "1d", 0.5, 0.5, 0.138], ["Si", "1d", 0.5, 0.5, 0.8255]], "relaxed_in": "r²SCAN", "starting_structure": "a calculated one from the Alexandria database"}, "ground_state": {"method": "r²SCAN", "program": "dft", "energy_above_hull_meV_per_atom": 50, "magnetic_order": "none"}, "notes_on_the_results": {"notes": ["By Löwdin's projections in the DFT code, Au1's d orbitals hold 9.63 electrons, and dxy + dx²−y² − (dxz + dyz)/2 − dz² is −0.03, with z along the axis of Vzz; Au2's d orbitals hold 9.56 electrons, and dxy + dx²−y² − (dxz + dyz)/2 − dz² is −0.09, with z along the axis of Vzz; Au3's d orbitals hold 9.60 electrons, and dxy + dx²−y² − (dxz + dyz)/2 − dz² is −0.04, with z along the axis of Vzz. These counts move charge from anions to cations, so they compare only between sites with like neighbours, and to about 0.03 electron. A positive imbalance makes Vzz more positive, but uneven p orbitals, which aren't counted, often outweigh it.", "The gradient at Au1, Au2 and Au3 is less sure than the known error says. Those of linear gold(I) were 11 to 38% too small, and those of square-planar gold(III) up to 1.9 mm/s off, most of all where the measured one is near zero.", "At Y1, Y2 and Si, a coarser mesh of k-points may change the gradient by up to a quarter, or by 0.04 × 10²¹ V/m² where it is small."]}, "run_times": {"this_property": ["r²SCAN single point with electric field gradients (6 atoms, 3,136 k-points): 3.0 min on 4 vCPUs (Intel Xeon).", "r²SCAN single point with electric field gradients on a coarser k-mesh as a check (6 atoms, 1,452 k-points): 1.9 min on 4 vCPUs (Intel Xeon).", "r²SCAN single point (6 atoms, 720 k-points): 25 s on 4 vCPUs (AMD EPYC).", "Together these used 21 vCPU-minutes."]}}